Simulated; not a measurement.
{"material": "amorphous Al₀.₇Ta₀.₃O₁.₈ on SiGe₃", "family": "amorphous insulators on silicon, germanium and other cubic channels", "design": {"channel": "SiGe3", "host": "Al", "guest": "Ta", "share": 0.3, "nitrogen": 0}, "what": "one periodic stack of amorphous Al₀.₇Ta₀.₃O₁.₈ and SiGe₃(001), with two interfaces", "formula": "Al35Ta15Ge64O106Si24", "method": "A stack is periodic, with two abrupt interfaces on SiGe₃(001), and has no native oxide, interlayer, hydrogen or fixed charge. The insulator has just enough extra anions to take the electrons of the faces' cut bonds. The channel is an unstrained, ordered cell of eight atoms, and not a random alloy. The insulator was melted and quenched between the faces by the learned potential PET-MAD, with every mass set to 25 u, under restraints that keep the channel whole, its back bonds free of anions, the anions apart and the film unpolarised. Then r²SCAN relaxed it for up to about eight steps at one k-point, with the channel's inner planes held, and lined up the two sides by the potentials at their atoms. The insulator's edges are medians over 6 cells of the glass alone, which PET-MAD quenched and r²SCAN relaxed. They are from PBE0 with 1/ε∞ of exact exchange, in one snapshot of PET-MAD's zero-point and 300 K vibrations. The channel's edges are HSE06's at r²SCAN's lattice, with the valence edge raised as spin–orbit coupling raises r²SCAN's. The code is our DFT code, but for the channel's lattice and spin–orbit shift and the glass's ε∞, which are VASP's.", "check_against_measurements": {"summary": "This method failed its check, against internal photoemission from one group on 12 channels and photoemission from seven groups on silicon. Between channels, a change in the insulator's conduction edge over the channel's valence edge was 0.68 eV off (root mean square), where 0.5 was allowed and predicting no change gives 0.70. A change of insulator was 0.69 eV off for electrons, against 0.64, and 0.87 for holes, against 0.92. Without silica, both were about twice as far off as predicting no change. Against internal photoemission, the conduction edges of insulators other than silica lay 0.5 eV too low on silicon, on average, and 0.5 eV too high on germanium. Barriers for holes were 0.7 eV too high on average, and Al₂O₃'s and HfO₂'s on silicon 0.9 to 2.3 eV too high. Nine of the alloy channels weren't compared, SiGe among them. The channel's gap, which the barrier for electrons subtracts, is unchecked, as are the density, the permittivity and the bonds.", "properties": {}}, "caveats": ["The potential feels no long-range field, and it sets where the ions near the interface end up, and so the interface's dipole. Melting eight pairs again in r²SCAN moved their mean barriers by up to 0.7 eV, and the standard errors leave that out.", "A stack has a gap if r²SCAN gives it over 0.3 eV at its one k-point. The others are averaged in, and the mean is unsound if they are the majority.", "By our own rule, a cell is partly crystallised if its cations' strongest Bragg peak is over half a perfect crystal's. Glassy ones have 0.15 to 0.4 of it, and some lie between.", "The hybrid's gaps of these glasses can miss those of real films by about 2 eV either way. Silica's is 9.9 eV against a measured 8.9 (Afanas'ev and Stesmans, 2000)."], "this_stack": {"electron_barrier_ev": 1.667, "hole_barrier_ev": 4.159, "r2scan_gap_at_one_k_point_ev": 0.215}, "mean_of_all_stacks": {"electron_barrier_ev": 2.256, "hole_barrier_ev": 3.57, "percent_with_a_gap": 90.0}, "partly_crystallised": false, "strongest_bragg_peak_of_the_cations": 0.156, "mean_atom_of_the_channel_faces": {"bonds_to_insulator_anions": 2.0, "bonds_to_insulator_cations": 0.0, "bonds_along_the_face": 0.0, "share_with_under_four_bonds": 0.062}, "largest_force_left_ev_angstrom": 0.101, "quench_ps": 13.8, "structure_from_learned_potential": {"lattice_angstrom": [[11.229, 0.0, 0.0], [0.0, 11.229, 0.0], [0.0, 0.0, 32.219]], "sites_fractional": [["Ge", 0.0262, 0.016, 0.436], ["Ge", 0.2311, 0.252, 0.4279], ["Ge", 0.031, 0.5276, 0.4429], ["Ge", 0.2521, 0.7356, 0.4282], ["Ge", 0.5396, 0.0053, 0.4344], ["Ge", 0.732, 0.2396, 0.4304], ["Ge", 0.5051, 0.5004, 0.4383], ["Ge", 0.7466, 0.7779, 0.4297], ["Ge", 0.382, 0.1233, 0.3958], ["Ge", 0.3794, 0.6107, 0.3877], ["Ge", 0.8773, 0.1205, 0.3923], ["Ge", 0.8813, 0.6319, 0.3963], ["Si", 0.1215, 0.393, 0.3881], ["Si", 0.1332, 0.8782, 0.3907], ["Si", 0.6332, 0.3891, 0.3902], ["Si", 0.6301, 0.8846, 0.3816], ["Si", 0.2553, 0.003, 0.3498], ["Si", 0.2503, 0.4991, 0.3457], ["Si", 0.7565, 0.0071, 0.3456], ["Si", 0.7582, 0.5083, 0.3497], ["Ge", 0.0, 0.2538, 0.3496], ["Ge", 0.0035, 0.7547, 0.3499], ["Ge", 0.5036, 0.2563, 0.3508], ["Ge", 0.4996, 0.7497, 0.3475], ["Ge", 0.1264, 0.1236, 0.305], ["Ge", 0.3736, 0.3764, 0.305], ["Ge", 0.1264, 0.6236, 0.305], ["Ge", 0.3736, 0.8764, 0.305], ["Ge", 0.6264, 0.1236, 0.305], ["Ge", 0.8736, 0.3764, 0.305], ["Ge", 0.6264, 0.6236, 0.305], ["Ge", 0.8736, 0.8764, 0.305], ["Ge", 0.0014, 0.9986, 0.2604], ["Ge", 0.2486, 0.2514, 0.2604], ["Ge", 0.0014, 0.4986, 0.2604], ["Ge", 0.2486, 0.7514, 0.2604], ["Ge", 0.5014, 0.9986, 0.2604], ["Ge", 0.7486, 0.2514, 0.2604], ["Ge", 0.5014, 0.4986, 0.2604], ["Ge", 0.7486, 0.7514, 0.2604], ["Ge", 0.3736, 0.1236, 0.2169], ["Ge", 0.3736, 0.6236, 0.2169], ["Ge", 0.8736, 0.1236, 0.2169], ["Ge", 0.8736, 0.6236, 0.2169], ["Si", 0.1264, 0.3764, 0.2169], ["Si", 0.1264, 0.8764, 0.2169], ["Si", 0.6264, 0.3764, 0.2169], ["Si", 0.6264, 0.8764, 0.2169], ["Si", 0.2486, 0.9986, 0.1743], ["Si", 0.2486, 0.4986, 0.1743], ["Si", 0.7486, 0.9986, 0.1743], ["Si", 0.7486, 0.4986, 0.1743], ["Ge", 0.0014, 0.2514, 0.1743], ["Ge", 0.0014, 0.7514, 0.1743], ["Ge", 0.5014, 0.2514, 0.1743], ["Ge", 0.5014, 0.7514, 0.1743], ["Ge", 0.1264, 0.1236, 0.1307], ["Ge", 0.3736, 0.3764, 0.1307], ["Ge", 0.1264, 0.6236, 0.1307], ["Ge", 0.3736, 0.8764, 0.1307], ["Ge", 0.6264, 0.1236, 0.1307], ["Ge", 0.8736, 0.3764, 0.1307], ["Ge", 0.6264, 0.6236, 0.1307], ["Ge", 0.8736, 0.8764, 0.1307], ["Ge", 0.0021, 0.0008, 0.085], ["Ge", 0.2521, 0.2435, 0.084], ["Ge", 0.0065, 0.4971, 0.0841], ["Ge", 0.2547, 0.7408, 0.0852], ["Ge", 0.5084, 0.9965, 0.0831], ["Ge", 0.751, 0.2476, 0.0874], ["Ge", 0.5005, 0.4994, 0.084], ["Ge", 0.7509, 0.7468, 0.0841], ["Ge", 0.378, 0.1147, 0.0382], ["Ge", 0.3634, 0.6057, 0.0361], ["Ge", 0.846, 0.1003, 0.0428], ["Ge", 0.8762, 0.6186, 0.04], ["Si", 0.1261, 0.3643, 0.0399], ["Si", 0.135, 0.8707, 0.0449], ["Si", 0.6299, 0.3717, 0.0442], ["Si", 0.6388, 0.8746, 0.037], ["Si", 0.2723, 0.9619, 0.9994], ["Si", 0.2692, 0.4445, 0.9914], ["Si", 0.7722, 0.9125, 0.9785], ["Si", 0.7705, 0.4669, 0.0009], ["Ge", 0.9595, 0.2539, 0.0054], ["Ge", 0.9939, 0.7691, 0.0005], ["Ge", 0.502, 0.2569, 0.9977], ["Ge", 0.4815, 0.7612, 0.9993], ["Al", 0.1345, 0.2886, 0.5203], ["O", 0.759, 0.7804, 0.954], ["O", 0.7465, 0.025, 0.9503], ["O", 0.9922, 0.5049, 0.8071], ["O", 0.3, 0.8416, 0.6153], ["O", 0.6027, 0.5473, 0.8802], ["Ta", 0.0902, 0.0874, 0.8274], ["O", 0.1597, 0.6027, 0.7321], ["O", 0.4184, 0.2163, 0.7508], ["Al", 0.6982, 0.7422, 0.5874], ["O", 0.3643, 0.3631, 0.6086], ["O", 0.5022, 0.137, 0.828], ["O", 0.2329, 0.8524, 0.7231], ["O", 0.3605, 0.8263, 0.8906], ["O", 0.2464, 0.8396, 0.8076], ["O", 0.1459, 0.9633, 0.5634], ["Al", 0.9305, 0.1779, 0.7692], ["Ta", 0.2097, 0.4511, 0.7138], ["O", 0.6368, 0.7788, 0.8793], ["O", 0.2371, 0.3181, 0.4796], ["Ta", 0.47, 0.3765, 0.7502], ["Ta", 0.6609, 0.0948, 0.8173], ["O", 0.156, 0.944, 0.6608], ["O", 0.6724, 0.0666, 0.535], ["O", 0.0047, 0.1857, 0.9568], ["O", 0.3455, 0.6162, 0.8459], ["O", 0.9093, 0.0735, 0.5637], ["O", 0.5703, 0.8325, 0.606], ["O", 0.7667, 0.8468, 0.5518], ["Al", 0.3402, 0.8501, 0.7645], ["Al", 0.3155, 0.8835, 0.6718], ["O", 0.3793, 0.6126, 0.5887], ["O", 0.4893, 0.4269, 0.8056], ["Al", 0.0098, 0.4771, 0.5701], ["Ta", 0.8456, 0.5266, 0.8314], ["O", 0.4854, 0.7396, 0.5375], ["Al", 0.7673, 0.8252, 0.8515], ["Al", 0.1069, 0.3922, 0.8106], ["O", 0.7467, 0.4827, 0.7881], ["O", 0.1393, 0.3868, 0.5621], ["O", 0.3593, 0.8028, 0.4599], ["O", 0.2112, 0.4652, 0.9462], ["O", 0.1008, 0.5902, 0.5923], ["O", 0.7041, 0.9402, 0.8217], ["O", 0.5384, 0.9964, 0.9061], ["O", 0.4142, 0.9873, 0.5588], ["Al", 0.057, 0.5431, 0.6449], ["O", 0.8129, 0.7096, 0.8152], ["O", 0.7134, 0.158, 0.8754], ["O", 0.7845, 0.3223, 0.4714], ["Ta", 0.6919, 0.657, 0.9224], ["O", 0.9561, 0.4354, 0.621], ["O", 0.5571, 0.9165, 0.4825], ["O", 0.1196, 0.1442, 0.4345], ["O", 0.7946, 0.2392, 0.6401], ["Ta", 0.0745, 0.933, 0.7218], ["O", 0.9906, 0.2346, 0.5129], ["O", 0.9104, 0.9071, 0.9926], ["O", 0.3837, 0.4789, 0.7178], ["Ta", 0.2067, 0.1466, 0.6668], ["O", 0.8404, 0.6277, 0.8894], ["Al", 0.2716, 0.0619, 0.5649], ["O", 0.6017, 0.9487, 0.6888], ["O", 0.5719, 0.1994, 0.6804], ["O", 0.8923, 0.8627, 0.879], ["O", 0.2678, 0.1276, 0.6138], ["Al", 0.6356, 0.1024, 0.9234], ["Al", 0.864, 0.3282, 0.517], ["O", 0.9124, 0.2259, 0.7199], ["O", 0.1323, 0.088, 0.7206], ["Al", 0.8623, 0.9399, 0.5839], ["O", 0.5726, 0.2181, 0.9515], ["Al", 0.7415, 0.5048, 0.7318], ["Al", 0.8378, 0.7502, 0.7634], ["O", 0.0534, 0.2056, 0.6495], ["O", 0.7696, 0.3096, 0.5615], ["O", 0.6341, 0.1251, 0.4491], ["Ta", 0.9285, 0.3092, 0.6685], ["Al", 0.5255, 0.1031, 0.55], ["Al", 0.0382, 0.0758, 0.5313], ["O", 0.0252, 0.7285, 0.9496], ["O", 0.2422, 0.1204, 0.8109], ["O", 0.1328, 0.9933, 0.8735], ["O", 0.2164, 0.2194, 0.9107], ["O", 0.4747, 0.587, 0.4837], ["Al", 0.4587, 0.5706, 0.5402], ["Al", 0.7068, 0.9348, 0.5078], ["Ta", 0.2525, 0.7546, 0.8566], ["Al", 0.3824, 0.3434, 0.5039], ["O", 0.3341, 0.4678, 0.533], ["O", 0.6214, 0.6048, 0.7172], ["Al", 0.1397, 0.8844, 0.6088], ["Ta", 0.5179, 0.0782, 0.7126], ["O", 0.8647, 0.3689, 0.9833], ["Al", 0.7466, 0.162, 0.5879], ["Al", 0.9676, 0.7438, 0.9005], ["O", 0.7927, 0.4171, 0.6886], ["Al", 0.0133, 0.6451, 0.7256], ["O", 0.204, 0.3871, 0.7674], ["O", 0.0377, 0.4405, 0.6936], ["O", 0.8135, 0.1844, 0.8066], ["O", 0.6237, 0.7036, 0.4511], ["O", 0.0373, 0.2477, 0.802], ["Al", 0.663, 0.9142, 0.6409], ["Ta", 0.4611, 0.499, 0.8575], ["Al", 0.5101, 0.85, 0.9064], ["O", 0.9224, 0.4693, 0.5272], ["Ta", 0.2691, 0.4889, 0.593], ["O", 0.7242, 0.5967, 0.5796], ["Al", 0.4294, 0.8304, 0.5801], ["O", 0.1445, 0.6382, 0.4521], ["O", 0.7673, 0.7901, 0.6377], ["O", 0.6139, 0.3941, 0.6249], ["O", 0.0022, 0.6754, 0.67], ["O", 0.9932, 0.7891, 0.7518], ["Al", 0.693, 0.4474, 0.5796], ["O", 0.1873, 0.1474, 0.5309], ["O", 0.7042, 0.5316, 0.9612], ["O", 0.7941, 0.888, 0.4652], ["O", 0.4338, 0.2274, 0.5364], ["O", 0.3851, 0.3613, 0.983], ["O", 0.415, 0.9884, 0.7622], ["O", 0.8621, 0.6136, 0.7354], ["O", 0.7526, 0.0151, 0.6152], ["O", 0.1748, 0.4064, 0.8568], ["Ta", 0.1082, 0.1053, 0.9222], ["Al", 0.5039, 0.3216, 0.5892], ["Ta", 0.5649, 0.7559, 0.7245], ["O", 0.0132, 0.9857, 0.4879], ["O", 0.843, 0.3848, 0.8619], ["O", 0.4393, 0.7921, 0.6865], ["O", 0.5307, 0.7285, 0.9448], ["O", 0.7139, 0.8184, 0.7421], ["Al", 0.9168, 0.7981, 0.6536], ["O", 0.4533, 0.3605, 0.4561], ["O", 0.1936, 0.0102, 0.9596], ["O", 0.6156, 0.3763, 0.7262], ["Al", 0.3869, 0.114, 0.7935], ["O", 0.4602, 0.7491, 0.7691], ["O", 0.0014, 0.0265, 0.78], ["Al", 0.6716, 0.3225, 0.6687], ["O", 0.3665, 0.0378, 0.6828], ["O", 0.2535, 0.2906, 0.6878], ["Al", 0.8481, 0.2306, 0.861], ["O", 0.5813, 0.1815, 0.5936], ["O", 0.941, 0.9177, 0.6881], ["O", 0.631, 0.1004, 0.7587], ["O", 0.3964, 0.3928, 0.8922], ["Al", 0.4973, 0.7555, 0.4816], ["O", 0.0999, 0.7149, 0.8712], ["O", 0.3722, 0.8698, 0.9812], ["O", 0.9808, 0.8511, 0.607], ["O", 0.9865, 0.1577, 0.8728], ["O", 0.2142, 0.5091, 0.652], ["Al", 0.2393, 0.375, 0.903], ["O", 0.5535, 0.4415, 0.552]]}, "structure_after_r2scan": {"lattice_angstrom": [[11.229, 0.0, 0.0], [0.0, 11.229, 0.0], [0.0, 0.0, 32.219]], "sites_fractional": [["Ge", 0.021, 0.0163, 0.438], ["Ge", 0.2183, 0.2532, 0.4301], ["Ge", 0.0301, 0.5254, 0.4535], ["Ge", 0.2445, 0.7362, 0.4332], ["Ge", 0.5338, 0.0064, 0.4354], ["Ge", 0.7237, 0.2381, 0.4329], ["Ge", 0.4915, 0.4981, 0.4393], ["Ge", 0.7436, 0.7786, 0.434], ["Ge", 0.3751, 0.1269, 0.397], ["Ge", 0.3708, 0.615, 0.389], ["Ge", 0.873, 0.1231, 0.3937], ["Ge", 0.8842, 0.628, 0.3993], ["Si", 0.1111, 0.4, 0.3905], ["Si", 0.1295, 0.8781, 0.3928], ["Si", 0.6286, 0.389, 0.3918], ["Si", 0.6283, 0.8828, 0.3832], ["Si", 0.2526, 0.0013, 0.3511], ["Si", 0.2466, 0.4959, 0.347], ["Si", 0.755, 0.0058, 0.3469], ["Si", 0.7573, 0.5086, 0.3515], ["Ge", 0.0002, 0.2539, 0.3506], ["Ge", 0.0007, 0.7525, 0.3513], ["Ge", 0.5021, 0.2555, 0.3514], ["Ge", 0.4982, 0.7482, 0.3484], ["Ge", 0.1264, 0.1236, 0.305], ["Ge", 0.3736, 0.3764, 0.305], ["Ge", 0.1264, 0.6236, 0.305], ["Ge", 0.3736, 0.8764, 0.305], ["Ge", 0.6264, 0.1236, 0.305], ["Ge", 0.8736, 0.3764, 0.305], ["Ge", 0.6264, 0.6236, 0.305], ["Ge", 0.8736, 0.8764, 0.305], ["Ge", 0.0014, 0.9986, 0.2604], ["Ge", 0.2486, 0.2514, 0.2604], ["Ge", 0.0014, 0.4986, 0.2604], ["Ge", 0.2486, 0.7514, 0.2604], ["Ge", 0.5014, 0.9986, 0.2604], ["Ge", 0.7486, 0.2514, 0.2604], ["Ge", 0.5014, 0.4986, 0.2604], ["Ge", 0.7486, 0.7514, 0.2604], ["Ge", 0.3736, 0.1236, 0.2169], ["Ge", 0.3736, 0.6236, 0.2169], ["Ge", 0.8736, 0.1236, 0.2169], ["Ge", 0.8736, 0.6236, 0.2169], ["Si", 0.1264, 0.3764, 0.2169], ["Si", 0.1264, 0.8764, 0.2169], ["Si", 0.6264, 0.3764, 0.2169], ["Si", 0.6264, 0.8764, 0.2169], ["Si", 0.2486, 0.9986, 0.1743], ["Si", 0.2486, 0.4986, 0.1743], ["Si", 0.7486, 0.9986, 0.1743], ["Si", 0.7486, 0.4986, 0.1743], ["Ge", 0.0014, 0.2514, 0.1743], ["Ge", 0.0014, 0.7514, 0.1743], ["Ge", 0.5014, 0.2514, 0.1743], ["Ge", 0.5014, 0.7514, 0.1743], ["Ge", 0.1264, 0.1236, 0.1307], ["Ge", 0.3736, 0.3764, 0.1307], ["Ge", 0.1264, 0.6236, 0.1307], ["Ge", 0.3736, 0.8764, 0.1307], ["Ge", 0.6264, 0.1236, 0.1307], ["Ge", 0.8736, 0.3764, 0.1307], ["Ge", 0.6264, 0.6236, 0.1307], ["Ge", 0.8736, 0.8764, 0.1307], ["Ge", 0.9984, 0.0028, 0.0858], ["Ge", 0.2506, 0.2448, 0.0853], ["Ge", 0.0058, 0.4966, 0.0853], ["Ge", 0.2528, 0.7421, 0.0861], ["Ge", 0.5061, 0.9967, 0.0843], ["Ge", 0.7505, 0.2482, 0.0888], ["Ge", 0.4977, 0.5008, 0.0854], ["Ge", 0.7495, 0.7472, 0.0854], ["Ge", 0.3736, 0.1145, 0.0399], ["Ge", 0.3581, 0.6043, 0.0372], ["Ge", 0.8381, 0.0968, 0.0436], ["Ge", 0.8739, 0.6177, 0.0416], ["Si", 0.1222, 0.3628, 0.0411], ["Si", 0.1292, 0.8706, 0.0467], ["Si", 0.6259, 0.3708, 0.0471], ["Si", 0.6333, 0.873, 0.0392], ["Si", 0.2664, 0.9622, 0.0025], ["Si", 0.2661, 0.4433, 0.9943], ["Si", 0.7644, 0.9083, 0.982], ["Si", 0.7655, 0.4656, 0.0049], ["Ge", 0.954, 0.2518, 0.0098], ["Ge", 0.9904, 0.7665, 0.0025], ["Ge", 0.4993, 0.256, 0.0016], ["Ge", 0.4755, 0.76, 0.003], ["Al", 0.1162, 0.284, 0.5224], ["O", 0.7505, 0.7738, 0.9586], ["O", 0.7382, 0.018, 0.9526], ["O", 0.9789, 0.5033, 0.8125], ["O", 0.2696, 0.8357, 0.6232], ["O", 0.5962, 0.5423, 0.8834], ["Ta", 0.0727, 0.0902, 0.8307], ["O", 0.147, 0.6051, 0.7349], ["O", 0.4023, 0.211, 0.7545], ["Al", 0.6354, 0.7385, 0.5757], ["O", 0.349, 0.3832, 0.6093], ["O", 0.4853, 0.1272, 0.8317], ["O", 0.2002, 0.858, 0.7276], ["O", 0.3508, 0.8218, 0.8916], ["O", 0.2516, 0.8177, 0.8062], ["O", 0.1185, 0.9562, 0.5689], ["Al", 0.9122, 0.1816, 0.7726], ["Ta", 0.1932, 0.4531, 0.7157], ["O", 0.627, 0.7759, 0.8836], ["O", 0.2245, 0.3123, 0.4836], ["Ta", 0.4544, 0.3716, 0.7514], ["Ta", 0.6443, 0.0915, 0.8199], ["O", 0.1283, 0.9516, 0.6647], ["O", 0.6407, 0.0618, 0.5417], ["O", 0.9931, 0.1793, 0.961], ["O", 0.3404, 0.6036, 0.8514], ["O", 0.8842, 0.0569, 0.5637], ["O", 0.5369, 0.8232, 0.6116], ["O", 0.7349, 0.8451, 0.5538], ["Al", 0.337, 0.8357, 0.7596], ["Al", 0.2844, 0.8877, 0.6775], ["O", 0.349, 0.6398, 0.5826], ["O", 0.4774, 0.418, 0.8065], ["Al", 0.9805, 0.4755, 0.5743], ["Ta", 0.8302, 0.5236, 0.8349], ["O", 0.5036, 0.7344, 0.5408], ["Al", 0.755, 0.8228, 0.8554], ["Al", 0.0936, 0.391, 0.8135], ["O", 0.7348, 0.4789, 0.7907], ["O", 0.1159, 0.3959, 0.5614], ["O", 0.349, 0.7999, 0.4669], ["O", 0.2101, 0.4638, 0.9487], ["O", 0.0743, 0.5909, 0.5944], ["O", 0.6918, 0.9392, 0.8265], ["O", 0.5244, 0.9912, 0.9127], ["O", 0.3841, 0.975, 0.5635], ["Al", 0.0391, 0.5446, 0.6484], ["O", 0.7977, 0.7055, 0.8196], ["O", 0.6981, 0.1545, 0.8789], ["O", 0.7691, 0.3191, 0.4754], ["Ta", 0.6828, 0.6528, 0.9262], ["O", 0.9398, 0.4337, 0.6257], ["O", 0.5433, 0.9174, 0.4838], ["O", 0.1112, 0.1458, 0.4423], ["O", 0.7734, 0.2325, 0.645], ["Ta", 0.0498, 0.9412, 0.7267], ["O", 0.9692, 0.2352, 0.5195], ["O", 0.9032, 0.9016, 0.9958], ["O", 0.3679, 0.4795, 0.7213], ["Ta", 0.1868, 0.1489, 0.6701], ["O", 0.8318, 0.6248, 0.8935], ["Al", 0.2439, 0.0521, 0.5698], ["O", 0.5746, 0.9393, 0.6926], ["O", 0.5521, 0.2003, 0.6854], ["O", 0.8815, 0.8584, 0.8823], ["O", 0.2476, 0.127, 0.6171], ["Al", 0.6257, 0.0971, 0.9268], ["Al", 0.8338, 0.3134, 0.5234], ["O", 0.8938, 0.231, 0.7238], ["O", 0.113, 0.0964, 0.7244], ["Al", 0.8347, 0.929, 0.5865], ["O", 0.5702, 0.2152, 0.9559], ["Al", 0.7288, 0.5063, 0.7345], ["Al", 0.8266, 0.749, 0.7683], ["O", 0.0337, 0.2062, 0.6526], ["O", 0.7344, 0.2852, 0.5648], ["O", 0.6322, 0.1195, 0.4533], ["Ta", 0.9071, 0.3073, 0.6712], ["Al", 0.493, 0.0958, 0.5563], ["Al", 0.0164, 0.0686, 0.5344], ["O", 0.0184, 0.726, 0.9513], ["O", 0.226, 0.1205, 0.815], ["O", 0.1155, 0.9943, 0.8763], ["O", 0.2042, 0.2194, 0.9157], ["O", 0.4619, 0.5885, 0.4849], ["Al", 0.4486, 0.5677, 0.5399], ["Al", 0.6877, 0.9418, 0.5099], ["Ta", 0.2478, 0.7455, 0.8569], ["Al", 0.3686, 0.3412, 0.5065], ["O", 0.3199, 0.4696, 0.5348], ["O", 0.6128, 0.6103, 0.7216], ["Al", 0.1078, 0.8812, 0.6149], ["Ta", 0.496, 0.0756, 0.7158], ["O", 0.8612, 0.369, 0.9878], ["Al", 0.7079, 0.1482, 0.5917], ["Al", 0.9611, 0.7399, 0.902], ["O", 0.7764, 0.4193, 0.6908], ["Al", 0.0021, 0.652, 0.7293], ["O", 0.1859, 0.3887, 0.7692], ["O", 0.0251, 0.4382, 0.6963], ["O", 0.796, 0.1849, 0.8102], ["O", 0.6213, 0.7023, 0.4553], ["O", 0.0194, 0.2496, 0.8055], ["Al", 0.6393, 0.8993, 0.6446], ["Ta", 0.457, 0.4884, 0.8596], ["Al", 0.4981, 0.8448, 0.9094], ["O", 0.853, 0.459, 0.5453], ["Ta", 0.2456, 0.4996, 0.5913], ["O", 0.6892, 0.6021, 0.5845], ["Al", 0.3942, 0.8088, 0.5863], ["O", 0.1421, 0.6417, 0.4592], ["O", 0.736, 0.7828, 0.6538], ["O", 0.6019, 0.392, 0.6253], ["O", 0.9857, 0.6775, 0.6742], ["O", 0.979, 0.791, 0.7576], ["Al", 0.6886, 0.4486, 0.5781], ["O", 0.1634, 0.1435, 0.5368], ["O", 0.696, 0.5288, 0.9655], ["O", 0.7819, 0.8919, 0.4698], ["O", 0.4155, 0.2279, 0.5407], ["O", 0.3825, 0.3603, 0.9876], ["O", 0.3968, 0.9848, 0.7642], ["O", 0.8521, 0.6135, 0.7403], ["O", 0.7266, 0.0042, 0.6189], ["O", 0.1643, 0.3999, 0.8595], ["Ta", 0.0976, 0.1035, 0.9259], ["Al", 0.4884, 0.3238, 0.591], ["Ta", 0.5623, 0.7635, 0.7284], ["O", 0.0051, 0.9818, 0.4897], ["O", 0.824, 0.3831, 0.866], ["O", 0.3975, 0.8011, 0.7041], ["O", 0.521, 0.7249, 0.9484], ["O", 0.7054, 0.8249, 0.7491], ["Al", 0.886, 0.7961, 0.6607], ["O", 0.4413, 0.3612, 0.4597], ["O", 0.1875, 0.0101, 0.9629], ["O", 0.6009, 0.3796, 0.7282], ["Al", 0.3698, 0.1068, 0.7965], ["O", 0.4717, 0.754, 0.7757], ["O", 0.9815, 0.0284, 0.7838], ["Al", 0.6528, 0.3239, 0.6707], ["O", 0.3421, 0.0401, 0.6865], ["O", 0.2393, 0.2929, 0.6902], ["Al", 0.8314, 0.2289, 0.8644], ["O", 0.5462, 0.1736, 0.6008], ["O", 0.917, 0.9184, 0.6943], ["O", 0.6133, 0.0934, 0.7615], ["O", 0.39, 0.3835, 0.8942], ["Al", 0.4933, 0.7548, 0.4828], ["O", 0.0929, 0.7147, 0.8721], ["O", 0.3664, 0.869, 0.9856], ["O", 0.9496, 0.8466, 0.6133], ["O", 0.9719, 0.1599, 0.8766], ["O", 0.198, 0.5155, 0.6523], ["Al", 0.2328, 0.3721, 0.9054], ["O", 0.5397, 0.4399, 0.5528]]}, "definitions": "The barrier for holes is the channel's valence edge less the insulator's, and that for electrons is the insulator's conduction edge less the channel's. By our own rule, the glass's valence edge passes over one filled level for every 20 anions, which in oxides usually puts it 0.2 to 0.7 eV under the highest, and with nitrogen can put it further. Its conduction edge passes over up to as many empty levels that are spread over fewer than ten atoms.", "run_times": ["r²SCAN and HSE06 on the channel's crystal in our DFT code (8 atoms): 227 s on 16 vCPUs (AMD EPYC).", "melt, quench and vibrations of the glass with PET-MAD, 6 runs (112 atoms): 2,034 to 2,178 s each on 4 vCPUs (AMD EPYC).", "r²SCAN relaxation of the glass in our DFT code, 6 runs (112 atoms): 104 to 454 s each on 16 vCPUs (AMD EPYC, Intel Xeon).", "levels of the glass in our DFT code, once with HSE06 and twice with dielectric-dependent PBE0, 6 runs (112 atoms): 170 to 621 s each on 16 vCPUs (AMD EPYC, Intel Xeon).", "melt and quench of the insulator on the channel with PET-MAD, 10 runs (244 atoms): 523 to 1,383 s each on 16 vCPUs (Intel Xeon).", "r²SCAN relaxation of the stack in our DFT code, 10 runs (244 atoms): 176 to 555 s each on 16 vCPUs (AMD EPYC, Intel Xeon)."]}